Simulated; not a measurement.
{"formula": "Ca2IrSb2", "space_group": "C2/m", "property": "relaxed structure and formation energy", "method": {"name": "r²SCAN+rVV10", "program": "dft"}, "notes": ["A learned potential took the relaxation's first steps, and DFT finished it. No distortion of lower symmetry was looked for, except any that an order of spins or orbitals brings, so the crystal may be unstable against one.", "The values with spin–orbit coupling rest on a further run, with no atom moved. All the others leave it out.", "The hull is built from a list of measured and predicted phases of these elements, in the same method. Most of those were relaxed by a learned potential and then loosely by DFT, which in a few left the potential's cell as it was.", "In our tests the cohesive energies of 22 transition metals missed by 0.4 eV per atom on average, and a compound carries its elements' errors in proportion.", "The states at the Fermi level are averaged over about 0.1 eV.", "A label such as Ca1 counts that element's sites, in the structure's order.", "The formation energy is relative to fcc Ca, fcc Ir and rhombohedral Sb.", "Our list of phases has no other structure of this formula, so none was compared."], "values": {"formation_energy_eV_per_atom": -0.86, "energy_above_hull_meV_per_atom": 67, "cohesive_energy_eV_per_atom": 4.38, "band_gap_eV": 0.0, "states_at_fermi_level_per_eV_per_atom": 0.45, "unenhanced_sommerfeld_coefficient_mJ_per_K2_per_mol_of_atoms": 1.07, "density_g_per_cm3": 6.91, "volume_Å3_per_atom": 24.79, "magnetic_order": "none", "formation_energy_with_spin_orbit_eV_per_atom": -0.852, "band_gap_with_spin_orbit_eV": 0.0, "states_at_fermi_level_with_spin_orbit_per_eV_per_atom": 0.46, "dimensions_of_bonding": 3, "is_polar": false, "nearest_neighbours_Å": {"Ir–Sb": 2.62, "Ca–Ir": 3.1, "Ca–Sb": 3.2}, "neighbours": {"Ca1": "4 Ir (1 at 3.10, 2 at 3.30 and 1 at 3.50 Å), 7 Sb at 3.20 to 3.47 Å and 4 Ca (1 at 3.69, 1 at 3.74 and 2 at 3.93 Å)", "Ca2": "6 Sb at 3.21 to 3.39 Å, 2 Ir at 3.22 Å and 4 Ca (1 at 3.74, 1 at 3.75 and 2 at 3.93 Å)", "Ir": "4 Sb (2 at 2.62, 1 at 2.64 and 1 at 2.74 Å) and 6 Ca at 3.10 to 3.50 Å", "Sb1": "3 Ir (2 at 2.62 and 1 at 2.74 Å), 1 Sb at 3.20 Å and 6 Ca at 3.21 to 3.47 Å", "Sb2": "1 Ir at 2.64 Å, 1 Sb at 2.96 Å and 7 Ca at 3.20 to 3.39 Å"}, "lowest_mixture_of_other_formulas": [{"formula": "Ca4Sb3", "space_group": "Pbam", "share_of_atoms": 0.509, "formation_energy_eV_per_atom": -1.21, "structure_is_by_analogy": true}, {"formula": "Ca4Ir7Sb6", "space_group": "Im-3m", "share_of_atoms": 0.464, "formation_energy_eV_per_atom": -0.646, "structure_is_by_analogy": true}, {"formula": "IrSb2", "space_group": "P2_1/c", "share_of_atoms": 0.027, "formation_energy_eV_per_atom": -0.43, "structure_is_from": "the Materials Project"}], "energy_above_that_mixture_meV_per_atom": 67}, "structure": {"cell": {"a": 10.98, "b": 4.566, "c": 11.092, "beta": 116.92}, "sites": [["Ca", "4i", 0.0032, 0, 0.3353], ["Ca", "4i", 0.1867, 0, 0.1212], ["Ir", "4i", 0.2774, 0, 0.6601], ["Sb", "4i", 0.3381, 0, 0.4465], ["Sb", "4i", 0.4821, 0, 0.1245]], "relaxed_in": "r²SCAN+rVV10", "before_relaxation": {"source": "a calculated one from the Alexandria database", "space_group": "C2/m", "cell": {"a": 11.084, "b": 4.598, "c": 11.261, "beta": 116.84}, "sites": [["Ca", "4i", 0.002, 0, 0.335], ["Ca", "4i", 0.1859, 0, 0.1221], ["Ir", "4i", 0.2792, 0, 0.6607], ["Sb", "4i", 0.3374, 0, 0.4471], ["Sb", "4i", 0.4813, 0, 0.1249]]}}, "notes_on_the_results": {"notes": ["No lower state came from starting with parallel or opposed spins."], "on_the_method": {"known_error": "On compounds with a large volume per atom in our tests, it missed measured formation enthalpies by 0.06 eV per atom and volumes by 1.7% on average. Its competing phases and elements may have used any of our builds. Put on one zero, their energies agreed within 0.13 meV per atom in nine of ten, but about one magnetic run in fifty ended in another state."}}, "run_times": {"relaxation_and_ground_state": ["The learned potential PET-MAD, first guess at the structure, which DFT may not use (10 atoms): 13 s on 4 vCPUs (AMD EPYC).", "r²SCAN+rVV10 single point, 2 runs (10 atoms): 19 s (128 k-points, light settings) and 20 s (40 k-points, spin-polarised) on 4 vCPUs (AMD EPYC).", "r²SCAN+rVV10 single point, 10 runs: from 8 s (10 atoms, 162 k-points, light settings) to 27 s (20 atoms, 64 k-points, spin-polarised, light settings) on 16 vCPUs (AMD EPYC), summing to 2.4 min.", "r²SCAN+rVV10 relaxation (10 atoms, 192 k-points, 7 steps): 24 s on 16 vCPUs (AMD EPYC).", "r²SCAN+rVV10 single point with band energies (10 atoms, 200 k-points, bands at 278 k-points): 23 s on 16 vCPUs (AMD EPYC).", "r²SCAN+rVV10 single point with density of states (10 atoms, 100 k-points, 800-point k-mesh for the density of states): 23 s on 16 vCPUs (AMD EPYC).", "r²SCAN+rVV10+SOC single point with density of states (10 atoms, 100 k-points, 800-point k-mesh for the density of states): 57 s on 16 vCPUs (AMD EPYC).", "Together these used 76 vCPU-minutes."]}}